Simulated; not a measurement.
{"formula": "Ti3CoNi2", "space_group": "P-3m1", "property": "relaxed structure and formation energy", "method": {"name": "r²SCAN", "program": "dft", "known_error": "On magnetic metals in our tests, it missed measured formation enthalpies by 0.08 eV per atom and volumes by 2% on average. Its competing phases and elements may have used any of our builds. Put on one zero, their energies agreed within 0.13 meV per atom in nine of ten, but about one magnetic run in fifty ended in another state."}, "notes": ["A learned potential took the relaxation's first steps, and DFT finished it. No distortion of lower symmetry was looked for, except any that an order of spins or orbitals brings, so the crystal may be unstable against one.", "The hull is built from a list of measured and predicted phases of these elements, in the same method. Most of those were relaxed by a learned potential and then loosely by DFT, which in a few left the potential's cell as it was.", "In our tests the cohesive energies of 22 transition metals missed by 0.4 eV per atom on average, and a compound carries its elements' errors in proportion.", "The states at the Fermi level are averaged over about 0.1 eV.", "A label such as Ti1 counts that element's sites, in the structure's order.", "The formation energy is relative to ω-Ti (lower in r²SCAN than its usual form), ferromagnetic fcc Co (lower in r²SCAN than its usual form) and ferromagnetic fcc Ni.", "Our list of phases has no other structure of this formula, so none was compared.", "r²SCAN puts the magnetic metals Cr, Fe and Co too low in energy beside many of their compounds, so one that has been made can seem unstable, most of all where that element is among its competing phases. In our tests, the formation energies of CoSb, Co₂P, Zr₂Co, HfCo₂, FeGe, FeSi and Cr₃Si lay about 0.1 to 0.2 eV per atom above measured ones, but those of Pt's alloys with Cr or Fe (CrPt₃, FePt, FePt₃ and Fe₃Pt) lay about as far below.", "r²SCAN can give a metal moments that are too large, or that the real one lacks, and can choose the wrong order."], "values": {"formation_energy_eV_per_atom": -0.344, "energy_above_hull_meV_per_atom": 59, "cohesive_energy_eV_per_atom": 5.03, "band_gap_eV": 0.0, "states_at_fermi_level_per_eV_per_atom": 1.01, "unenhanced_sommerfeld_coefficient_mJ_per_K2_per_mol_of_atoms": 2.39, "density_g_per_cm3": 6.59, "volume_Å3_per_atom": 13.44, "magnetic_order": "ferrimagnetic", "kind_of_order_is_decided_in_this_method": true, "net_moment_μB_per_formula_unit": 1.34, "dimensions_of_bonding": 3, "is_polar": false, "nearest_neighbours_Å": {"Ti–Ni": 2.56, "Ti–Co": 2.57}, "neighbours": {"Ti1": "5 Ni (1 at 2.58, 1 at 2.61 and 3 at 2.62 Å), 3 Co at 2.60 Å and 6 Ti at 2.98 Å", "Ti2": "4 Co (3 at 2.58 and 1 at 2.59 Å), 4 Ni (3 at 2.60 and 1 at 2.64 Å) and 6 Ti (3 at 2.98 and 3 at 3.01 Å)", "Ti3": "7 Ni (3 at 2.56, 1 at 2.57 and 3 at 2.61 Å), 1 Co at 2.57 Å and 6 Ti (3 at 2.98 and 3 at 3.04 Å)", "Co": "8 Ti at 2.57 to 2.60 Å and 6 Ni (3 at 2.98 and 3 at 3.04 Å)", "Ni1": "8 Ti (2 at 2.58 and 6 at 2.60 Å) and 6 Co at 2.98 Å", "Ni2": "8 Ti at 2.61 Å and 6 Ni at 2.96 Å", "Ni3": "8 Ti at 2.56 to 2.64 Å, 3 Ni at 2.96 Å and 3 Co at 3.04 Å"}, "lowest_mixture_of_other_formulas": [{"formula": "TiNi", "space_group": "Cmcm", "share_of_atoms": 0.667, "formation_energy_eV_per_atom": -0.4, "structure_is_from": "the Materials Project"}, {"formula": "TiCo", "space_group": "Pm-3m", "share_of_atoms": 0.333, "formation_energy_eV_per_atom": -0.408, "structure_is_from": "the Materials Project"}], "energy_above_that_mixture_meV_per_atom": 59}, "structure": {"cell": {"a": 4.237, "c": 10.372}, "sites": [["Ti", "2c", 0, 0, 0.2484], ["Ti", "2d", "1/3", "2/3", 0.0849], ["Ti", "2d", "1/3", "2/3", 0.5872], ["Co", "2d", "1/3", "2/3", 0.8353], ["Ni", "1a", 0, 0, 0], ["Ni", "1b", 0, 0, 0.5], ["Ni", "2d", "1/3", "2/3", 0.3394]], "relaxed_in": "r²SCAN", "before_relaxation": {"source": "a calculated one from the Alexandria database", "space_group": "P-3m1", "cell": {"a": 4.211, "c": 10.538}, "sites": [["Ti", "2c", 0, 0, 0.2467], ["Ti", "2d", "1/3", "2/3", 0.0881], ["Ti", "2d", "1/3", "2/3", 0.5919], ["Co", "2d", "1/3", "2/3", 0.8482], ["Ni", "1a", 0, 0, 0], ["Ni", "1b", 0, 0, 0.5], ["Ni", "2d", "1/3", "2/3", 0.3543]]}}, "run_times": {"relaxation_and_ground_state": ["The learned potential PET-OMat, first guess at the structure, which DFT may not use (12 atoms): 9 s on 4 vCPUs (AMD EPYC).", "r²SCAN single point, 7 runs (12 atoms): from 14 s (243 k-points, light settings) to 42 s (324 k-points, spin-polarised, light settings) on 4 vCPUs, summing to 3.4 min.", "r²SCAN single point, 6 runs (spin-polarised): from 13 s (12 atoms, 400 k-points, light settings) to 69 s (24 atoms, 200 k-points, light settings) on 16 vCPUs, summing to 4.3 min.", "r²SCAN relaxation, with its SCF unconverged (12 atoms, 243 k-points, spin-polarised): 59 s on 16 vCPUs (AMD EPYC).", "r²SCAN relaxation (12 atoms, 243 k-points, spin-polarised, 8 steps): 8.2 min on 16 vCPUs (AMD EPYC).", "r²SCAN single point, 2 runs (24 atoms, spin-polarised, light settings): 61 s (162 k-points) and 9.7 min (200 k-points) on 16 vCPUs (AMD EPYC).", "r²SCAN single point with band energies (12 atoms, 576 k-points, bands at 192 k-points, spin-polarised): 24 s on 16 vCPUs (AMD EPYC).", "Together these used 6.8 vCPU-hours."]}}